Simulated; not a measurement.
{"formula": "Ca2PtH4", "space_group": "Pmmn", "property": "Bader charges", "method": {"name": "r²SCAN, with Bader's analysis of the density", "program": "our DFT code", "known_error": "In our tests on over 100 crystals, our DFT code's and VASP's mean charges of an element differed by 0.01 e in the median, and by about 0.3 e at most, in perchlorates, where our DFT code's match a calculation with all the electrons."}, "notes": ["Sites are numbered by element in the order of the structure's list, and are given only where an element's atoms differ by 0.05 e or more.", "A Bader charge is not an oxidation state: in a salt it's usually smaller, and in an alloy it also counts how the atoms share the space.", "Our own script averages the atoms' charges, and gives any maximum of the density on a bond between two like atoms of a non-metal or metalloid to those atoms.", "The values leave out spin–orbit coupling.", "The remaining notes are on the crystal's structure and ground state.", "The gap in r²SCAN is typically 20 to 30% too narrow, by our tests."], "structure": {"origin_choice": 2, "cell": {"a": 5.157, "b": 7.053, "c": 5.201}, "sites": [["Ca", "4e", 0.25, 0.5008, 0.2491], ["Pt", "2a", 0.25, 0.25, 0.7584], ["H", "4e", 0.25, 0.0174, 0.719], ["H", "4f", 0.4991, 0.25, 0.9919]], "relaxed_in": "r²SCAN", "starting_structure": "a calculated one from the Alexandria database"}, "values": {"mean_charges_e": {"Ca": 1.47, "Pt": -1.21, "H": -0.43}, "charges_of_unlike_sites_e": {"H1": -0.39, "H2": -0.47}, "mean_basin_volumes_Å3": {"Ca": 14.1, "Pt": 31.5, "H": 8.7}}, "ground_state": {"method": "r²SCAN", "program": "our DFT code", "energy_above_hull_meV_per_atom": 16, "magnetic_order": "none"}, "run_times": {"this_property": ["Our DFT code, r²SCAN single point with Bader charges (14 atoms, 200 k-points): 26 s on 4 vCPUs (Intel Xeon)."]}}